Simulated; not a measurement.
{"formula": "Ti2Au6Al", "space_group": "P4_2/mnm", "property": "plasma frequency and Fermi velocity", "method": {"name": "r²SCAN", "program": "The DFT code and BoltzTraP2 26.3.1", "known_error": "In our tests on 28 metals, its plasma frequencies missed the measured ones by 13% in the median and were mostly too high, most of all in the magnets Fe and FeSn, at 1.7 and 2.6 times the measured."}, "notes": ["BoltzTraP2 interpolated the bands from 1170 irreducible k-points. The sums over the Fermi surface are at 300 K, without spin–orbit coupling. The plasma frequency is Drude's, unscreened. All electrons are taken to have one mean free path λ, which isn't calculated. Correlations that make electrons heavier are left out."], "structure": {"cell": {"a": 8.278, "c": 4.401}, "sites": [["Ti", "4f", 0.2971, 0.2971, 0], ["Au", "4g", 0.373, 0.627, 0], ["Au", "8i", 0.0306, 0.6771, 0], ["Al", "2a", 0, 0, 0]], "relaxed_in": "r²SCAN", "starting_structure": "a calculated one from the Alexandria database"}, "values": {"plasma_frequency_eV": 3.13, "rms_fermi_velocity_1e5_m_per_s": 3.46, "resistivity_times_mean_free_path_1e-16_ohm_m2": 18.7, "lowest_plasma_frequency_eV": 2.86, "highest_plasma_frequency_eV": 3.26, "resistivity_times_mean_free_path_along_best_axis_1e-16_ohm_m2": 17.4, "resistivity_times_mean_free_path_along_worst_axis_1e-16_ohm_m2": 22.1}, "ground_state": {"method": "r²SCAN", "program": "dft", "energy_above_hull_meV_per_atom": 59, "magnetic_order": "none"}, "notes_on_the_results": {"notes": ["The plasma frequency is 3.26 eV in the ab plane and 2.86 along c, with a root mean square of 3.13. On their own k-mesh, these sums have 0.52 states per eV and atom at the Fermi level.", "The resistivity times λ is 17.4 × 10⁻¹⁶ Ω m² in the ab plane and 22.1 along c, with a harmonic mean of 18.7."]}, "run_times": {"this_property": ["r²SCAN single point with band energies, 10 runs (18 atoms, 160 k-points): from 12 s (bands at 36 k-points) to 67 s (bands at 320 k-points) on 16 vCPUs, summing to 6.8 min.", "BoltzTraP2, band interpolation and Boltzmann transport, 5 runs (18 atoms, 10 bands): from 2 s (36 irreducible k-points) to 9 s (1,170 irreducible k-points) on 4 vCPUs (AMD EPYC), summing to 22 s.", "Together these used 1.8 vCPU-hours."]}}